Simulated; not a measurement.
{"formula": "Sc2MgHf2", "space_group": "P-3m1", "property": "magnetic ground state among collinear orders", "method": {"name": "r²SCAN", "program": "dft", "known_error": "On metals with no moment on V to Ni or in an f shell in our tests, it told rightly whether a magnet has a net moment or is an antiferromagnet in 4 of 7, gave moments to 7 of 18 that have no magnetic order, and made weak magnets' moments several times too large. Its competing phases and elements may have used any of our builds. Put on one zero, their energies agreed within 0.13 meV per atom in nine of ten, but about one magnetic run in fifty ended in another state."}, "notes": ["The moments are spins alone, and a site's is that within a sphere whose radius is about 0.4 of its atom's shortest bond.", "The values with spin–orbit coupling rest on a further run, with no atom moved and the spins started along c. All the others leave it out."], "caution": "Some of these results are doubtful; see the notes after them.", "values": {"magnetic_order": "antiferromagnetic", "kind_of_order_is_decided_in_this_method": false, "net_moment_μB_per_formula_unit": 0.0, "site_moments_μB": {"Sc": [0.28, -0.28], "Hf": [0.04, -0.04]}, "with_spin_orbit": {"sizes_of_spin_moments_μB": {"Sc": 0.26}}, "without_it_on_the_same_k_points": {"sizes_of_spin_moments_μB": {"Sc": 0.27}}, "list_of_orders": [{"order": "spins opposed in all of the Sc–Sc pairs at 5.71 Å and none at 7.77 Å", "energy_meV_per_magnetic_atom": -0.3}, {"order": "the ground state's order (spins opposed in all of the Sc–Sc pairs at 5.71 Å and all at 7.77 Å)", "energy_meV_per_magnetic_atom": -0.3}, {"order": "parallel spins", "energy_meV_per_magnetic_atom": 0}, {"order": "spins opposed in none of the Sc–Sc pairs at 5.71 Å and all at 7.77 Å", "energy_meV_per_magnetic_atom": 0.4}]}, "structure": {"cell": {"a": 3.233, "c": 12.959}, "sites": [["Sc", "2d", "1/3", "2/3", 0.2087], ["Mg", "1a", 0, 0, 0], ["Hf", "2d", "1/3", "2/3", 0.5949]], "relaxed_in": "r²SCAN", "starting_structure": "a calculated one from the Alexandria database"}, "ground_state": {"method": "r²SCAN", "program": "dft", "energy_above_hull_meV_per_atom": 32}, "notes_on_the_results": {"notes": ["By their coarse meshes of k-points, the list's energies can be several meV off.", "The magnetic order is undecided, since the lowest states are too close to rank with confidence. One of them has a net moment of 1.0 μB per formula unit, and the values are for another. Spins are parallel out to 5.60 Å, and opposed in all of the Sc–Sc pairs at 5.72 Å and in none at 6.47 Å. The spins form alternating (001) layers, 5.4 to 7.6 Å apart. DFT often gives a metal weak moments that the real one lacks, so this one's may not be real.", "This is the lowest state found from ten collinear starts. The list's distances and energies, per Sc, are from rougher runs with fewer k-points, on the structure relaxed from parallel spins. With the two compared states relaxed and with the full k-points, this state lies 1.4 meV per Sc below parallel spins. The list leaves out the state without moments, which lies at +11.7."]}}